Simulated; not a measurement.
{"formula": "Sc3GaO6", "space_group": "R-3", "property": "point defect", "of": {"defect": "N on O's site", "site": ["O", "18f", 0.0253, 0.2077, 0.4006]}, "method": {"name": "r²SCAN supercell at one k-point, searched from several starting structures in PBEsol, relaxed in VASP, given its energies by single points in our DFT code, corrected for its size, and set against HSE06's band edges", "program": "VASP 6.6.1 for the supercells' structures, with our DFT code for their energies, our DFT code for the band edges and the permittivity, and pydefect 0.10.1 for the correction", "known_error": "Twenty-four acceptors' levels were 0.26 eV from measured ones on average, and mostly too deep; formation energies were 0.5 eV off for Schottky and Frenkel pairs, nearly all in halides, and a like calculation of neutral oxygen vacancies was 0.8 eV off. All those tests but the oxygen vacancies' had VASP's energies for the supercells, and not our DFT code's. The cells weren't relaxed again in our DFT code, which would usually change the energies only slightly. A capture's relaxation and emission peak are more sensitive to that."}, "notes": ["The remaining notes are on the crystal's structure and ground state.", "The gap in r²SCAN is typically 20 to 30% too narrow, by our tests."], "caution": "Some of these results are doubtful; see the notes after them.", "values": {"host_band_gap_eV": 6.26, "stable_charges": null, "transition_levels": [{"charges": "+3/+2", "above_valence_band_eV": null, "below_conduction_band_eV": null}, {"charges": "+2/+1", "above_valence_band_eV": null, "below_conduction_band_eV": null}, {"charges": "+1/0", "above_valence_band_eV": null, "below_conduction_band_eV": null}, {"charges": "0/-1", "above_valence_band_eV": 2.22, "below_conduction_band_eV": 4.04}], "formation_energy_with_fermi_level_at_valence_band_top_eV": {"+3": null, "+2": -0.31, "+1": null, "0": 3.31, "-1": 5.52}, "formation_energy_with_fermi_level_in_mid_gap_eV": 2.39, "growth_for_these_energies": {"favours_the_defect": "most", "chemical_potentials_from_elements_at_0_K_eV": {"N": -1.03, "O": -3.3}, "in_equilibrium_with": ["the phases into which the crystal would decompose, in its place", "N₂ gas at 1000 K and 1 bar", "solid Sc₂O₃ from the Materials Project", "solid GaN from the Materials Project"]}, "unpaired_electrons": {"+3": null, "+2": 1, "+1": 0, "0": 1, "-1": 0}, "capture_of_a_carrier": {"charge_before": 0, "captures": "electron", "zero_phonon_line_eV": 4.04, "relaxation_energy_eV": null, "mean_phonon_energy_meV": null, "huang_rhys_factor": null, "classical_barrier_to_nonradiative_capture_eV": null, "emission_peak_if_radiative_eV": null, "emission_width_at_300_K_eV": null}}, "structure": {"cell": {"a": 8.773, "c": 10.228}, "sites": [["Sc", "18f", 0.0421, 0.2673, 0.2057], ["Ga", "3a", 0, 0, 0], ["Ga", "3b", 0, 0, 0.5], ["O", "18f", 0.0253, 0.2077, 0.4006], ["O", "18f", 0.0272, 0.1867, 0.8791]], "relaxed_in": "r²SCAN", "starting_structure": "a calculated one from the Alexandria database"}, "ground_state": {"method": "r²SCAN", "program": "our DFT code", "energy_above_hull_meV_per_atom": 11, "magnetic_order": "none"}, "notes_on_the_results": {"notes": ["Charges from +3 to −1 were calculated, in a supercell of 80 atoms whose images lie 10.2 Å apart. There, at one mean-value k-point, away from Γ, VASP relaxed 17 defect structures with PBEsol, and then, with r²SCAN, the best at each charge that the defect held. A relaxation stops, often at its first step in the second functional, once it is predicted to gain under 4 meV more in the first or 8 meV in the second, and that gain is counted. One that runs out of steps may have up to 50 meV left. The size correction (after Kumagai and Oba) uses a static permittivity of 12.9 to 14.4 by axis. Of two sites it is on the one that is lowest at a charge of −1, by 0.06 eV in PBEsol. Its other charges were started only there, and on another site its levels may differ.", "Aligned by the mean electrostatic potential, HSE06's valence-band top lies 0.72 eV below r²SCAN's, and its conduction-band bottom 0.58 eV above r²SCAN's, whose gap is 4.96 eV with the supercell's settings. Unless it is said below, a deep level stays put while those edges move, so its depth changes by that edge's shift.", "The formation energies and levels are from single points in our DFT code with r²SCAN, at the same k-point, on the structures that VASP relaxed: the perfect cell's and the defect's at charges of +3, +2, +1, 0 and −1. The elements' energies are our DFT code's too, as the chemical potentials are. The structures, the spins, the orbitals that decide which states count and the relaxation that follows a capture are VASP's. So are r²SCAN's own gap and band edges above, and the energy by which the perfect crystal traps a carrier, which therefore compares only roughly with the energies here.", "At a charge of −1, it has 1 Ga at 1.94 Å and 3 Sc at 2.02 to 2.13 Å, where O had 1 Ga at 2.00 Å and 3 Sc at 2.05 to 2.18 Å. At a charge of 0, with one unpaired electron and 68% of the atoms' spin on one N, it has 1 Ga at 1.98 Å and 3 Sc at 2.11 to 2.30 Å, where O had 1 Ga at 2.00 Å and 3 Sc at 2.05 to 2.18 Å. At a charge of +2, with one unpaired electron and 84% of the atoms' spin on one N and one O, it has 1 O at 1.40 Å and 2 Sc at 2.14 to 2.27 Å, where O had 1 Ga at 2.00 Å and 3 Sc at 2.05 to 2.18 Å (of which 1 Sc is now 2.52 Å away and 1 Ga is now 2.41 Å away), and lies 0.4 Å off the site, and one O atom has moved 0.9 Å towards the defect's site. At a charge of +3, it has 2 O at 1.41 to 1.52 Å, 1 Ga at 1.87 Å and 1 Sc at 2.26 Å, where O had 1 Ga at 2.00 Å and 3 Sc at 2.05 to 2.18 Å (of which 2 Sc are now 3.32 to 3.60 Å away), and lies 1.6 Å off the site.", "These energies put the crystal 11 meV per atom above its competing phases of other formulas, which is within the functional's error, so it is taken as level with them, which narrows the chemical potentials' range or fixes them.", "At a charge of 0 the defect can capture an electron from the conduction-band bottom, which frees 4.04 eV. The energy that the atoms then give to phonons is too sensitive to the small forces that were left on the initial structure, so it isn't given, and nor is what follows from it. Any error in HSE06's gap passes into these energies. The electron is taken from its band's edge, though by this method it first traps itself in this crystal, by perhaps 0.24 eV, which would lower the zero-phonon line by as much.", "The closed shell at a charge of +1 came out unstable beside a stable open one, from whose structure it wasn't started. So a lower form or spin of it may have been missed, and its energy and levels aren't settled.", "These numbers aren't settled, and are only for information. With the Fermi level at the valence-band top, the formation energy came out at 1.83 eV at a charge of +1. Counted from the valence-band top, the runs put the level (+2/0) at 1.81 eV.", "N₂ and O₂ are taken as no richer than at 1000 K and 1 bar, and all else is at 0 K. With the Fermi level near enough to the valence-band top, or less than 0.74 eV below the conduction-band bottom, its energy is below zero, so it would form until it had pushed the Fermi level back.", "Its structure at a charge of +1 isn't described here, and may differ by bonds that are broken or made. Only the nearest neighbours are listed, so longer bonds may be left out. HSE06 often makes so wide a gap too narrow, by a few tenths of an eV or, in the widest, by over 2 eV, so levels may lie further from one edge or both than is given, and one just inside the true gap may be missed. The edges' error also passes into the formation energies of charged states, and of those with a shallow or localised carrier.", "With two or more holes, this defect may have a lower structure than the search found, since the atoms around it can then bond or move in more ways than were tried. So the values that this is likeliest to change aren't given, and the others are for the structures that were found.", "The remaining notes are on the crystal's structure and ground state.", "Learned potentials relaxed some other structures of this formula and put them higher, and DFT didn't calculate them, so one may still be lower."]}, "run_times": {"this_property": ["Our DFT code, r²SCAN single point, 7 runs: from 9 s (20 atoms, 54 k-points) to 2.0 min (80 atoms, 1 k-point, spin-polarised, charged cell) on 4 vCPUs (Intel Xeon), summing to 7.5 min.", "Our DFT code, HSE06 single point with band energies (20 atoms, 3×3×3 k-mesh, bands at 4 k-points): 95 s on 16 vCPUs (Intel Xeon).", "Our DFT code, r²SCAN single point with band energies (20 atoms, 81 k-points, bands at 4 k-points): 8 s on 4 vCPUs (Intel Xeon 6975P-C).", "Our DFT code, r²SCAN DFPT Γ-point phonons, permittivity and Born charges with their ground state (20 atoms, 54 k-points, further k-points of its own for the field's response): 75 s on 4 vCPUs (AMD EPYC 9R45).", "pydefect, finite-size charge corrections, 20 runs: 2 to 3 s each on 4 vCPUs, summing to 51 s.", "Its runs, timed or not, include those on the perfect crystal, and any on an element, but not those behind its hull of competing phases."]}}